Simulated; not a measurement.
{"formula": "GeSbCl", "space_group": "P2/m", "property": "Mössbauer parameters", "of": {"nucleus": "121Sb"}, "method": {"name": "r²SCAN+rVV10", "program": "dft", "known_error": "In our tests its isomer shifts missed 16 measured ones by 0.5 mm/s on average, and its quadrupole couplings missed 83 measured ones of various elements, three of them Sb's, by 10% in the median."}, "notes": ["The parameters are for atoms at rest. Velocities are for the γ ray of 37.13 keV. The coupling is eQVzz, for the ground level's tabulated quadrupole moment Q of −543 mb (Stone, IAEA, INDC(NDS)-0833, 2021).", "The isomer shift is against InSb, from the density at the nucleus by a straight line that is fitted to the measured shifts of 16 sites. In our tests that line put InSb itself at +0.47 mm/s, and not at zero. How well it ranks similar crystals hasn't been tested.", "Spin–orbit coupling is left out, which can move the gradients at and beside Sb. In our tests it moved some heavy elements' by next to nothing, and Bi's in Bi₂Se₃ by over half."], "caution": "The crystal's structure or ground state is in some doubt; see the notes after the results.", "structure": {"cell": {"a": 6.819, "b": 4.116, "c": 6.415, "beta": 91.61}, "sites": [["Ge", "2m", 0.1786, 0, 0.0132], ["Sb", "2n", 0.3564, 0.5, 0.8339], ["Cl", "2m", 0.227, 0, 0.3555]], "relaxed_in": "r²SCAN+rVV10", "starting_structure": "a calculated one from the Alexandria database"}, "values": {"sites": {"Sb": {"isomer_shift_mm_per_s": -2.77, "quadrupole_coupling_mm_per_s": 7.82, "Vzz_1e21_V_per_m2": -17.8, "asymmetry": 0.0, "Vzz_axis": "at 58° to its shortest bond (to Ge)"}}}, "ground_state": {"method": "r²SCAN+rVV10", "program": "dft", "energy_above_hull_meV_per_atom": 64, "magnetic_order": "none"}, "notes_on_the_results": {"notes": ["By Löwdin's projections, Sb's valence shell holds 1.76 s and 3.05 p electrons, of which the p orbital along the axis of Vzz holds 1.17 electrons, and the two across it 0.94 each on average. These counts move charge from anions to cations, so they compare only between sites with like neighbours, and to about 0.03 electron. In our tests such counts followed large changes of a gradient, but not always those of about 10%. In a few test crystals an s electron was worth about −19 mm/s of shift, and a p electron +1.", "The remaining notes are on the crystal's structure and ground state.", "At its size, the gap in r²SCAN+rVV10 is typically 20 to 40% too narrow, by our tests, and can be under half the real one."]}, "run_times": {"this_property": ["r²SCAN+rVV10 single point with electric field gradients (6 atoms, 216 k-points): 10 s on 4 vCPUs (AMD EPYC).", "r²SCAN+rVV10 single point (6 atoms, 216 k-points): 13 s on 4 vCPUs (AMD EPYC).", "Together these used 92 vCPU-seconds."]}}